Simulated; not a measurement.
{"formula": "LaSb5O12", "space_group": "R-3m", "property": "Seebeck coefficient against doping and temperature", "of": {"carriers": "holes"}, "method": {"name": "Boltzmann equation at a constant relaxation time, on HSE06's bands with spin–orbit coupling", "program": "The DFT code and BoltzTraP2 26.3.1", "known_error": "In our only tests with gaps over 1 eV in r²SCAN, on three oxides and TiCoSb, whose gaps reach 2.2 eV, it fell short of all 14 measured coefficients, typically by a third. Our tests had bands that were fitted to HSE06's levels at fewer k-points."}, "notes": ["Each mass is that of one parabolic band with as many holes and the same conductivity or Seebeck coefficient.", "The values without an axis are for grains of all orientations side by side.", "While one sign of carrier conducts, the coefficient depends on how the relaxation time changes with energy, and not on its length. The second set of values has scattering in proportion to the density of states, which in doped crystals missed measurements by more, nearly always falling short, and sometimes had the wrong sign.", "Doping only moves the Fermi level in the static crystal's bands, which is crude at 10²¹ per cm³. Phonon drag and polarons are left out, and whether the crystal can be so doped or so heated isn't calculated.", "The remaining notes are on the crystal's structure and ground state.", "The gap in r²SCAN is typically 20 to 30% too narrow, by our tests."], "caution": "Some of these results are doubtful; see the notes after them.", "structure": {"cell": {"a": 7.306, "c": 16.551}, "sites": [["La", "3a", 0, 0, 0], ["Sb", "6c", 0, 0, 0.3476], ["Sb", "9d", 0.5, 0, 0.5], ["O", "18h", 0.1247, 0.8753, 0.1338], ["O", "18h", 0.1316, 0.8684, 0.7167]], "relaxed_in": "r²SCAN", "starting_structure": "a measured one from the Crystallography Open Database"}, "values": {"net_doping_per_cm3": [1e+18, 1e+19, 1e+20, 1e+21], "seebeck_coefficient_microvolt_per_K": {"300 K": [697, 499, 303, 122], "600 K": [777, 578, 381, 188], "900 K": [813, 614, 416, 219]}, "seebeck_coefficient_with_scattering_by_density_of_states_microvolt_per_K": {"300 K": [648, 450, 256, 86], "600 K": [740, 542, 345, 160], "900 K": [802, 603, 406, 218]}, "seebeck_coefficient_by_axis_microvolt_per_K": {"a": {"300 K": [699, 501, 305, 125], "600 K": [781, 582, 385, 193], "900 K": [817, 618, 420, 223]}, "c": {"300 K": [689, 491, 294, 108], "600 K": [754, 556, 358, 162], "900 K": [786, 588, 389, 191]}}, "conductivity_over_relaxation_time_1e18_per_ohm_m_s": {"300 K": [0.015, 0.14, 1.4, 12], "600 K": [0.011, 0.11, 1.1, 10], "900 K": [0.0093, 0.093, 0.92, 8.7]}, "conductivity_over_relaxation_time_by_axis_1e18_per_ohm_m_s": {"a": {"300 K": [0.018, 0.18, 1.8, 16], "600 K": [0.014, 0.14, 1.4, 13], "900 K": [0.012, 0.12, 1.2, 11]}, "c": {"300 K": [0.0074, 0.074, 0.72, 6.0], "600 K": [0.005, 0.05, 0.49, 4.3], "900 K": [0.0037, 0.037, 0.37, 3.3]}}, "fermi_level_below_the_valence_band_top_eV": {"300 K": [-0.15, -0.09, -0.03, 0.05], "600 K": [-0.35, -0.24, -0.12, 0.02], "900 K": [-0.58, -0.4, -0.22, -0.03]}, "conductivity_mass_in_electron_masses": {"300 K": [1.9, 1.9, 2.0, 2.3], "600 K": [2.5, 2.5, 2.5, 2.8], "900 K": [3.0, 3.0, 3.1, 3.2]}, "seebeck_mass_in_electron_masses": {"300 K": [4.9, 4.9, 4.8, 4.6], "600 K": [4.5, 4.5, 4.5, 4.3], "900 K": [3.9, 3.9, 3.9, 3.8]}, "highest_power_factor_over_relaxation_time_1e10_W_per_m_K2_s": {"300 K": 20, "600 K": 36, "900 K": 42}, "doping_at_that_power_factor_per_cm3": {"300 K": 5e+20, "600 K": 1e+21, "900 K": 1e+21}, "seebeck_coefficient_at_that_power_factor_microvolt_per_K": {"300 K": 167, "600 K": 188, "900 K": 219}, "gap_of_these_bands_eV": 4.69}, "ground_state": {"method": "r²SCAN", "program": "dft", "energy_above_hull_meV_per_atom": 0, "magnetic_order": "none"}, "notes_on_the_results": {"notes": ["HSE06's levels were calculated at every k-point. A rough fit to them, from r²SCAN's bands, served only to choose the first of those k-points.", "The bands have a gap of 4.69 eV, against a gap of 3.90 eV in r²SCAN with spin–orbit coupling. HSE06 places f bands only roughly, so these results would be unreliable if the narrow f bands of La lay near a band edge, which this calculation doesn't tell.", "Within 0.3 eV of their top, the valence bands have maxima at the zone-boundary point k = (0, 0.5, 1) (3 valleys) and at a point near k = (0.35, 0.35, 0) (6 valleys, 0.11 eV lower). Here k is in the reciprocal axes of the conventional cell. Valleys with a barrier of under 15 meV between them count as one. Where two bands cross, the interpolation can make the crossing look like a valley.", "The sums count the calculated bands' states within 1.2 eV of the band edges, with BoltzTraP2's limit on the Fermi function's argument (fd._FD_XMAX) set to 60. For the second set, our script finds the mean squared velocity at each energy in bins of 0.005 meV, on up to eight randomly shifted k-meshes.", "BoltzTraP2 interpolated the bands from 119 k-points that symmetry leaves distinct, and misses further points near the edges by about 1 meV. As a check, the sums were repeated with those further points in the interpolation, with other random shifts. That changes the given tables of Seebeck coefficients and conductivities by 1% or less, with a coefficient's size taken as at least 86 μV/K and at most 500.", "The highest power factor is sought among the dopings of 10¹⁷ to 10²¹ per cm³ that give the coefficient the carriers' own sign, and leave the Fermi level within 0.5 eV of the gap. At 600 and 900 K it is still rising at one of those limits."]}, "run_times": {"this_property": ["r²SCAN+SOC single point with band energies, 5 runs (18 atoms, 50 k-points): from 11 s (bands at 4 k-points) to 43 s (bands at 64 k-points) on 16 vCPUs (AMD EPYC), summing to 2.1 min.", "Gaussian-process model of a hybrid's correction to the bands, 4 runs: 2 s each on 4 vCPUs (AMD EPYC), summing to 8 s.", "HSE06+SOC single point with band energies, 5 runs (18 atoms, 16 k-points, light settings): from 2.3 min (bands at 12 k-points) to 30 min (bands at 79 k-points) on 16 vCPUs, summing to 68 min.", "BoltzTraP2, band interpolation and Boltzmann transport, 2 runs (18 atoms, 11 bands): 16 s (119 irreducible k-points) and 16 s (159 irreducible k-points) on 4 vCPUs (AMD EPYC).", "BoltzTraP2, band interpolation and search for valleys (18 atoms, 11 bands, 119 irreducible k-points): 3 s on 4 vCPUs (AMD EPYC).", "Together these used 19 vCPU-hours."]}}